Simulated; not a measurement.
{"formula": "TaFeSi", "space_group": "P-62m", "property": "altermagnetism and spin splitting", "method": {"name": "r²SCAN", "program": "dft", "known_error": "Its classing of a given order agreed with a second analysis for all 137 antiferromagnets in our tests, so it is as sure as the calculated order and structure."}, "notes": ["The values leave out spin–orbit coupling.", "The remaining notes are on the crystal's structure and ground state.", "r²SCAN puts the magnetic metals Cr, Fe and Co too low in energy beside many of their compounds, so one that has been made can seem unstable, most of all where that element is among its competing phases.", "r²SCAN can give a metal moments that are too large, or that the real one lacks, and can choose the wrong order."], "caution": "The crystal's structure or ground state is in some doubt; see the notes after the results.", "structure": {"cell": {"a": 6.369, "c": 3.49}, "sites": [["Ta", "3f", 0.4108, 0, 0], ["Fe", "3g", 0.7483, 0, 0.5], ["Si", "1a", 0, 0, 0], ["Si", "2d", "1/3", "2/3", 0.5]], "relaxed_in": "r²SCAN", "starting_structure": "a calculated one from the Open Quantum Materials Database"}, "values": {"is_altermagnet": false, "largest_spin_moment_within_a_sphere_μB": 2.11}, "ground_state": {"method": "r²SCAN", "program": "dft", "energy_above_hull_meV_per_atom": 8, "magnetic_order": "antiferromagnetic"}, "notes_on_the_results": {"notes": ["In the calculated order, spins are parallel out to 3.49 Å, and opposed in 2/3 of the Fe–Fe pairs at 4.20 Å and in none at 4.46 Å. The real crystal's pattern can be another.", "It isn't an altermagnet, since a translation takes one spin's atoms to the other's, which makes the two spins' bands the same at every k-point. None of the orders that were searched is one.", "The remaining notes are on the crystal's structure and ground state.", "The crystal lies 8 meV per atom above another structure of this formula, one from the Materials Project in space group Pnma.", "A non-collinear magnetic order, of which none was calculated, is likely to be lower.", "In its magnetic order, a distortion shifts atoms by up to 0.02 Å, which is averaged out in the structure that is given."]}}